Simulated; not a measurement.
{"formula": "LiSbAt4", "space_group": "C2/m", "property": "Mössbauer parameters", "of": {"nucleus": "121Sb"}, "method": {"name": "r²SCAN+rVV10", "program": "dft", "known_error": "In our tests its isomer shifts missed 16 measured ones by 0.5 mm/s on average, and its quadrupole couplings missed 83 measured ones of various elements, three of them Sb's, by 10% in the median."}, "notes": ["The parameters are for atoms at rest. Velocities are for the γ ray of 37.13 keV. The coupling is eQVzz, for the ground level's tabulated quadrupole moment Q of −543 mb (Stone, IAEA, INDC(NDS)-0833, 2021).", "The isomer shift is against InSb, from the density at the nucleus by a straight line that is fitted to the measured shifts of 16 sites. In our tests that line put InSb itself at +0.47 mm/s, and not at zero. How well it ranks similar crystals hasn't been tested.", "Spin–orbit coupling is left out, which can move the gradients at and beside Sb and At. In our tests it moved some heavy elements' by next to nothing, and Bi's in Bi₂Se₃ by over half.", "The remaining notes are on the crystal's structure and ground state.", "Nearly all the compounds of At from which the hull is built are copies of like elements' compounds, so a missing competing phase is likelier than usual.", "Spin–orbit coupling, left out unless a result names it, is strong in At. In our r²SCAN tests it raised four astatides' formation energies by 0.2 eV per At atom, lowered KAtF₄'s by as much, and narrowed the astatides' gaps by up to 0.9 eV.", "The ground state's two gaps alone don't show whether spin–orbit coupling has inverted the bands.", "Without spin–orbit coupling, a narrow gap in r²SCAN+rVV10 of a compound of Sb, Te, Hg or Tl can be too wide as well as too narrow.", "With spin–orbit coupling a gap in r²SCAN+rVV10 is usually too narrow, unless the bands are inverted, so it needn't be nearer the real one than the gap without."], "values": {"sites": {"Sb": {"isomer_shift_mm_per_s": -7.66, "quadrupole_coupling_mm_per_s": 4.58, "Vzz_1e21_V_per_m2": -10.4, "asymmetry": 0.14, "Vzz_axis": "towards a neighbouring At"}}}, "structure": {"cell": {"a": 15.933, "b": 4.352, "c": 7.572, "beta": 117.76}, "sites": [["Li", "2a", 0, 0, 0], ["Sb", "2d", 0, 0.5, 0.5], ["At", "4i", 0.1337, 0, 0.464], ["At", "4i", 0.3763, 0, 0.0416]], "relaxed_in": "r²SCAN+rVV10", "starting_structure": "a guess, made by putting other elements into another crystal's structure, with its cell estimated from like compounds, by learned potentials and a fit to DFT's volumes"}, "ground_state": {"method": "r²SCAN+rVV10", "program": "dft", "energy_above_hull_meV_per_atom": 7, "magnetic_order": "none"}, "notes_on_the_results": {"notes": ["By Löwdin's projections, Sb's valence shell holds 1.98 s and 2.57 p electrons, of which the p orbital along the axis of Vzz holds 0.90 electrons, and the two across it 0.83 each on average. These counts move charge from anions to cations, so they compare only between sites with like neighbours, and to about 0.03 electron. In our tests an imbalance of under 0.2 electron followed the gradient poorly. In a few test crystals an s electron was worth about −19 mm/s of shift, and a p electron +1."]}, "run_times": {"this_property": ["r²SCAN+rVV10 single point with electric field gradients (6 atoms, 200 k-points): 25 s on 4 vCPUs (Intel Xeon).", "r²SCAN+rVV10 single point (6 atoms, 200 k-points): 44 s on 4 vCPUs (Intel Xeon).", "Together these used 4.6 vCPU-minutes."]}}